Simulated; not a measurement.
{"material": "amorphous Hf₆₀Al₄₀ oxynitride with 41% N", "nominal_atomic_percent": {"Al": 16.04, "Hf": 24.06, "N": 24.56, "O": 35.34}, "how_its_cells_were_made": "The learned potential PET-MAD-S 1.6 cooled 6 melts of about 99 atoms (starting temperature 3900 to 4300 K) at 85 to 280 K/ps, with its pressure corrected to DFT's, to 45% of their starting temperature, and then to 300 K in a few ps. VASP, in r²SCAN+rVV10 without spin, then relaxed each glass's atoms and volume at 0 K. Springs kept the hot anions from pairing. So fast a quench leaves more disorder than a real glass has, and the composition may really crystallise or unmix.", "cell": "Number 2 of 6. One cell's values scatter about the glass's.", "atoms_in_the_cell": {"Al": 16, "Hf": 24, "N": 24, "O": 36}, "structure": {"method": "A learned potential's quench, last relaxed in r²SCAN+rVV10 by our DFT code.", "cubic_cell_side_angstrom": 10.617, "positions_angstrom": {"Al": [[9.98, 8.16, 4.96], [0.97, 8.83, 0.68], [7.33, 2.19, 10.34], [1.33, 6.3, 5.47], [3.52, 1.64, 7.01], [9.69, 5.69, 3.22], [4.51, 3.42, 4.39], [9.75, 3.57, 9.05], [6.75, 7.41, 1.3], [8.43, 2.53, 5.36], [6.8, 4.52, 1.81], [3.9, 7.8, 0.62], [8.09, 0.76, 8.09], [2.54, 10.45, 9.56], [8.96, 2.74, 2.52], [0.3, 4.5, 1.25]], "Hf": [[7.03, 8.44, 7.3], [9.43, 5.65, 6.95], [2.93, 0.4, 2.01], [1.15, 3.17, 4.33], [0.0, 0.17, 3.68], [3.99, 2.32, 10.03], [3.44, 4.97, 2.04], [4.93, 0.31, 4.87], [1.87, 6.27, 9.41], [2.26, 9.06, 6.63], [8.89, 6.35, 10.17], [7.3, 8.81, 4.25], [8.73, 9.9, 1.32], [4.5, 6.44, 6.68], [6.19, 3.4, 7.13], [0.06, 1.33, 0.06], [2.5, 8.1, 3.53], [6.3, 1.47, 2.25], [5.66, 10.13, 10.16], [1.63, 3.89, 7.47], [0.33, 0.88, 6.75], [6.91, 5.51, 4.58], [10.42, 8.79, 8.6], [5.44, 5.03, 9.87]], "N": [[2.91, 7.34, 5.47], [2.09, 1.24, 0.21], [7.19, 0.44, 0.56], [0.3, 5.09, 8.65], [4.53, 3.87, 0.67], [3.25, 2.93, 8.3], [10.44, 3.9, 2.92], [3.48, 7.0, 2.24], [5.55, 8.47, 0.52], [7.93, 4.28, 5.99], [4.93, 2.2, 5.89], [6.92, 5.77, 0.44], [7.52, 2.96, 1.32], [6.02, 2.79, 9.19], [10.25, 9.89, 10.47], [2.72, 9.14, 0.21], [2.88, 4.07, 3.77], [0.78, 9.67, 5.34], [0.58, 4.66, 5.81], [8.73, 7.43, 8.33], [1.46, 10.39, 8.09], [9.15, 9.26, 3.34], [10.07, 1.7, 5.0], [9.78, 1.11, 1.87]], "O": [[5.09, 7.97, 7.79], [5.16, 4.77, 5.54], [6.96, 10.1, 8.53], [4.69, 0.83, 0.97], [0.13, 2.49, 8.04], [4.14, 0.38, 9.01], [7.64, 1.81, 6.8], [1.26, 9.43, 2.36], [1.96, 2.16, 6.14], [9.85, 5.9, 1.37], [8.77, 1.87, 9.36], [6.43, 10.4, 3.33], [2.82, 5.59, 7.63], [4.57, 1.79, 3.34], [5.68, 5.24, 7.91], [8.51, 8.74, 5.88], [7.69, 2.23, 3.78], [10.3, 3.35, 0.1], [3.56, 10.56, 6.32], [1.85, 5.05, 0.72], [0.11, 7.28, 6.42], [5.56, 4.47, 3.12], [8.95, 6.49, 4.71], [9.48, 10.43, 7.69], [8.29, 8.02, 0.66], [1.7, 7.91, 8.27], [6.39, 7.12, 5.72], [6.21, 9.74, 5.79], [0.65, 6.95, 3.86], [3.86, 6.38, 10.09], [0.33, 7.44, 10.3], [1.69, 1.36, 3.26], [3.65, 9.79, 3.58], [8.05, 4.94, 3.0], [8.44, 4.72, 8.79], [6.7, 7.28, 3.06]]}}, "density": {"method": "The volume that VASP's r²SCAN+rVV10 gave after the learned potential's quench.", "known_error": "It was 4% from the measured density (root mean square) in 45 oxide glasses and dense films.", "g_per_cm3": 7.81}, "thermal_conductivity": {"method": "Calculated by the harmonic theory of Allen and Feldman, in r²SCAN+rVV10 without spin, by our plane-wave PAW DFT code. That relaxed the cell's atoms again at its volume, to 0.003 eV/Å, and found its force constants by perturbation theory, at 500 eV and Γ. They were interpolated to 4×4×4 wavevectors, with the long-ranged forces of the Born charges. A mode's diffusivity sums its couplings to the others by the heat flux, and we gave that sum's delta function a Gaussian's standard deviation of 1.3 meV, which is four spacings of the lower half of the modes. The modes have Bose–Einstein statistics, and the structure is frozen at every temperature. Anharmonicity, the long free paths of sound waves, any electrons' heat and a film's interfaces are left out.", "known_error": "It usually reads low, and it failed its check on films. For about 55 bulk oxide glasses at room temperature, it gave a median 0.8 of the measured value, and 0.65 to 1.1 for eight in ten. About a quarter of those were measured as diffusivities, which we multiplied by our own heat capacities. For 19 oxide and nitride films the median was 0.8 too, but that range was 0.5 to 1.6, and it predicted the changes between one laboratory's films no better than assuming none. In–Zn and In–Ga–Zn oxides read 0.45 to 0.75, and no oxide of Hf or Zr could be checked. Other temperatures are nearly unchecked, and the cold values can be much lower still, as Si₃N₄'s was at 100 K.", "at_300_k_w_per_m_k": 0.801, "along_x_y_and_z_at_300_k_w_per_m_k": [0.74, 0.814, 0.848], "by_temperature_w_per_m_k": {"100 K": 0.358, "150 K": 0.509, "200 K": 0.633, "250 K": 0.729, "300 K": 0.801, "400 K": 0.895, "500 K": 0.949, "600 K": 0.982}}, "dielectric_response": {"method": "Perturbation theory in r²SCAN+rVV10 by our DFT code, on a shifted 2×2×2 mesh, with the ions' part from the harmonic modes at Γ. One soft mode can dominate that part in a cell.", "known_error": "These weren't themselves checked against measurements. In 356 oxide cells both constants were a median 2% above those of a method in VASP, whose static constant erred by about 25% against measured oxides. That one was 1.6 to 1.8 times too high for five of nine films with much La or Zr, and only 0.4 to 0.6 of the four highest measured constants, those of Nb₂O₅, SrTa₂O₆, LaLuO₃ and a bismuth borate.", "electronic_dielectric_constant": 4.91, "static_dielectric_constant": 19.0, "mean_born_charges_e": {"Al": 2.88, "Hf": 4.75, "N": -2.97, "O": -2.46}}, "notes_on_the_results": {"remarks": ["1 of the 6 melts showed Bragg peaks at first, and ended amorphous only when cooled again, faster."]}, "run_times": ["r²SCAN+rVV10 relaxation, perturbation theory with a field and Allen–Feldman sums in our DFT code (100 atoms): 741 s on 16 vCPUs (AMD EPYC)."]}